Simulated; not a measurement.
{"film": "amorphous In₂O₃", "defect": "one F in place of an O", "series": "F atoms in place of O in amorphous In₂O₃, from site to site", "method": "Plane-wave PAW DFT in our DFT code, at the one k-point (¼, ¼, ¼) and at the film's own fixed lattice. r²SCAN found the structures, with the middle of a smooth cutoff at 330 eV in the searches and then at 540 eV. HSE06, DD-PBE0 and HISS are single points at those structures, at 510 eV. DD-PBE0 has 1/ε∞ = 0.243 of exact exchange, by the film's calculated ε∞, and HISS is a double range-separated hybrid. An even number of electrons was relaxed without spin, and then tested for a lower magnetic state in r²SCAN, but not in the hybrids. \"HSE06, relaxed\" is no single point, but has each structure converged again in HSE06. At each charge DFT relaxed starting structures about the site. Where a first round of those gave a form of the wanted sort, with an even number of electrons, a learned potential proposed more. The lowest form of that sort was taken, which needn't be the lowest in the cell. Where hops were searched, it then settled, step by step, into any lower minimum that it reaches with its charge kept, either over less than 0.2 eV or, if that minimum is no hop away, by a way no higher than its lowest hop. The film wasn't annealed about it. At +1 it's the ion F⁻ at the chosen O's site, or within 2.5 Å of it. At −1, r²SCAN searched for a form that traps two further electrons on metals, of which one lies within 4.2 Å of that site or of the ion. Where there is none, or the level (+1/−1) lies over the conduction edge, it's a shallow donor as far as this search shows, and any such trap is at most metastable. Its starts had the ion at or beside its site, so that form and level are for an ion that has had no time to diffuse away. Parting into a neutral vacancy and a distant ion is often lower, and is estimated apart, where both were calculated. That adds the vacancy's formation energy to that of the added ion that is its cell's lowest in r²SCAN, with no interaction or barrier. Charge 0 wasn't searched, since all three traps of one electron that we tested gave it to the band in a larger cell. A formation energy has the Fermi level at the same method's conduction edge, counts F from ½F₂ and O from ½O₂ at rest, and has Kumagai and Oba's correction for a charge's images. A level (q/q′) is the Fermi level at which those charges' lowest forms tie. Unless they say otherwise, levels are counted from the same method's conduction edge in the perfect cell, with its atoms at rest, so a positive one is in the band. The valence edge is that cell's highest filled level, and a level under it means that the holes would rather be in the band. Two charges' forms may lie at different places, and what is calculated from both then includes the energy of that move. The edges are from a 2×2×2 mesh through Γ. Electrons that spread over more than a quarter of the atoms are the band's, and give no value. Atoms' charges and spins, lengths and harmonic wavenumbers are r²SCAN's, the last with all but the defect's own atoms held. A free energy adds the ideal gases, those atoms' modes and an O₂'s spin states, less the chosen O's three modes for each O of the film that those atoms include or replace, and no other change in the film's vibrations or edges. To see whether the glass itself had relaxed, each of r²SCAN's forms was undone and relaxed, which can miss a gain. A form one hop away wasn't, and may include one. It's the end of a hop that was recorded, and others may end lower. In, Ga and Zn count as bonded to O, F or N within 2.65, 2.35 and 2.5 Å, and to Cl within 0.35 more. Two anions are bonded within 2.1 Å, or 2.3 with Cl. A metal's count of O leaves out an added O₂. Its bond to O is broken or made if it passes that length by 0.15 Å on both sides. Coordinates are in Å from the middle of the defect's anions, or from the O that has most of a lone hole, as are a form's distances to the chosen site and to other forms. The film's change leaves out any atom that is added or taken out, with its bonds.", "film's_making": "The film is modelled by 7 cubic, periodic and stoichiometric cells of 180 atoms, with no surface and no hydrogen of their own. A learned potential cooled each from a melt, at 30 K/ps from 1,900 to 700 K, at no pressure. Most compositions were cooled more slowly, but those like this one then tend to crystallise. 5 more of this film's cells were dropped for beginning to crystallise. r²SCAN relaxed the cells to zero pressure, though a cube keeps a shear stress of about 1 GPa, and aged them: it put a vacancy (neutral, and +2) or a proton at each O, or a hydride beside each metal atom, relaxed, undid that and relaxed again, and kept any form that was over 0.04 eV lower with no O–O or metal–metal bond. A wider search can still find lower ones. A sputtered or ALD film isn't made so, and its structure may differ.", "known_errors": "At 30 sites of ten such defects in three compositions, r²SCAN's search was repeated with up to twice the starts and other random shakes. Of their 55 forms, 51 kept their energy within 0.05 eV. The other four differed by 0.3 to 0.5 eV (20 to 35% of r²SCAN's mean gap), two each way, so a search can miss a lower form. The two that fell were among the five traps beside F or Cl, so the level (+1/−1) may well be too high, there by 0.15 eV. In cells four times as large, relaxed again in r²SCAN at the lower cutoff and with no new search, 55 formation energies moved by 0.13 eV, and 39 levels by 0.12 (root mean squares; both about 9% of that gap). Those of charged added O, of two holes and of two trapped electrons moved by up to 0.5. At the same structures, 16 r²SCAN levels differed in VASP by 0.04 eV, and 47 formation energies by 0.08 (root mean squares; 3 and 6% of that gap). From each method's conduction edge, 27 two-electron levels of added O, and of N, F or Cl in an O's place, lay on average 0.60 eV higher in r²SCAN than in the RPA with G₀W₀'s edge, and 0.42 higher in HSE06 (20 and 14% of G₀W₀'s gap). DD-PBE0's and HISS's differed from the RPA's by 2 and 4% of it (root mean squares).", "lab_check": "No energy or level of this defect in an amorphous film was compared with a measurement, so those and their trends with composition are unchecked. In crystals, the enthalpies of making ZnF₂ and GaF₃ from their metals' oxides and F₂, with O₂ given off, were compared with measured ones, at 298 K and with r²SCAN's harmonic modes. HSE06's were 2.5% off (0.05 eV for each F; a root mean square), within our bar of 0.2 eV, r²SCAN's and DD-PBE0's 3%, and HISS's 6%. In crystalline In₂O₃ and ZnO, r²SCAN's search found no form that traps further electrons. That agrees with measured films of In₂O₃ and (Mg,Zn)O, in which F is a shallow donor, though most of their F gives no carrier. HSE06's gap of amorphous InGaZnO₄ is 21% under measured ones, and DD-PBE0's and HISS's are 8 to 9% over.", "cell": {"atoms": "In72 O108", "side_Å": 13.46, "film's_density_g/cm³": 6.77}, "site": "cell 3, site 153 (In4), an O that was chosen at random, apart from its cell's others", "that_O_in_the_perfect_film": {"its_metals_(and_how_many_O_each_has)": "In at 2.10 Å (6 O), In at 2.18 Å (5 O), In at 2.21 Å (6 O), In at 2.22 Å (6 O)", "Bader_charge_e": -1.28, "electron's_potential_energy_over_the_mean_at_O_eV": -0.24, "atoms_within_3.5_Å_of_it_xyz": "O 0.00 0.00 0.00; In 0.37 2.07 -0.13; In 1.44 -0.56 1.53; In -2.14 0.01 0.56; In -0.03 -1.11 -1.92; O -2.05 -1.44 -1.17; O 0.90 1.30 2.29; O 1.88 0.18 -2.06; O -1.65 2.04 1.06; O -1.87 -1.69 1.66; O 1.10 -2.77 -1.28; O 3.07 -1.01 0.26; O -0.37 2.52 -2.13; O 0.99 -2.56 1.89; O -3.04 1.09 -1.12; O 2.52 2.37 -0.26"}, "cell's_gap_eV": {"r²SCAN": 0.95, "HSE06": 1.92, "DD-PBE0": 2.54, "HISS": 2.86, "HSE06, relaxed": 2.01}, "calculated_static_permittivity_in_the_correction": 15.9, "charges": [{"charge": "+1", "starting_structures": "26", "it_is": "a fluoride ion", "its_anions": [{"atom": "F", "its_metals_(and_how_many_O_each_has)": "In at 2.15 Å (5 O), In at 2.32 Å (5 O), In at 2.35 Å (5 O)", "Bader_charge_e": -0.79}], "from_the_chosen_site_Å": 0.1, "film's_change": {"furthest_move": "In by 1.07 Å", "move_over_0.5_Å": "1 In and 1 O", "bonds_broken": "3 In–O", "bonds_made": "3 In–O"}, "atoms_within_3.5_Å_xyz": "F 0.00 0.00 0.00; In 0.33 2.13 -0.05; In -0.05 -1.00 -2.10; In 1.37 -0.54 1.83; O 1.76 0.27 -2.04; O -1.73 -1.52 1.50; O 0.86 1.44 2.20; O -1.65 2.10 1.09; In -2.68 0.27 1.49; O 2.92 -0.91 0.35; O 1.00 -2.65 -1.31; O -2.03 -1.77 -1.68; O -0.39 2.57 -2.08; O 0.97 -2.57 1.88; O -3.01 0.99 -1.06; O 2.46 2.45 -0.28", "its_own_atoms'_wavenumbers_cm⁻¹": [345, 270, 205], "formation_energy_eV": {"r²SCAN": -1.83, "HSE06": -1.59, "DD-PBE0": -1.32, "HISS": -1.17, "HSE06, relaxed": -1.53}, "of_which_the_images'_correction_in_r²SCAN_eV": 0.06, "to_add_for_a_free_energy_eV": {"against": "1 bar of F₂ and 0.2 bar of O₂", "100 °C": -0.07}}, {"charge": "−1", "starting_structures": "43, of which 33 shared their charge with a band, or had no bond to hold it", "it_is": "a fluoride ion, with two electrons trapped near it", "its_anions": [{"atom": "F", "its_metals_(and_how_many_O_each_has)": "In at 2.14 Å (5 O), In at 2.42 Å (5 O), In at 2.60 Å (5 O)", "Bader_charge_e": -0.81}], "trapped_electrons": {"of_the_highest_filled_level": "In with 4 O has 21% (and gains 0.67 e), In with 5 O has 7% (and gains 0.23 e), In with 5 O has 6% (and gains 0.19 e)", "closest_of_those_metals": "In–In at 3.05 Å, against 3.48 in the perfect film"}, "from_the_chosen_site_Å": 0.37, "film's_change": {"furthest_move": "O by 3.30 Å", "move_over_0.5_Å": "15 O and 5 In", "bonds_broken": "17 In–O", "bonds_made": "16 In–O"}, "atoms_within_3.5_Å_xyz": "F 0.00 0.00 0.00; In 0.83 1.86 -0.65; In 1.62 -0.49 1.73; In 0.03 -0.94 -2.43; O 1.17 1.48 1.89; O 1.62 0.42 -2.15; O -1.80 -1.71 -1.83; O 1.17 -2.49 1.55; O 3.09 -0.73 0.11; O -2.69 1.15 -1.39; O 1.19 -2.57 -1.64; In -0.75 2.50 2.22; In -2.31 -2.53 0.15; O -0.26 3.42 0.31", "its_own_atoms'_wavenumbers_cm⁻¹": [340, 210, 174], "trapped_electrons'_Kohn–Sham_level_from_the_conduction_edge_eV": {"r²SCAN": 0.1, "HSE06": -0.26, "DD-PBE0": -0.84, "HISS": -0.63, "HSE06, relaxed": -0.38}, "formation_energy_eV": {"r²SCAN": 0.62, "HSE06": 0.75, "DD-PBE0": 0.48, "HISS": 0.86, "HSE06, relaxed": 0.62}, "of_which_the_images'_correction_in_r²SCAN_eV": 0.06, "to_add_for_a_free_energy_eV": {"against": "1 bar of F₂ and 0.2 bar of O₂"}}], "between_the_charges'_forms_in_r²SCAN_Å": {"+1 and −1": 0.4}, "levels_from_the_conduction_edge_eV": {"(+1/−1)": {"r²SCAN": 1.22, "HSE06": 1.17, "DD-PBE0": 0.9, "HISS": 1.01, "HSE06, relaxed": 1.08}}, "stablest_of_these_charges_at_the_conduction_edge,_before_any_hop": {"r²SCAN": "+1", "HSE06": "+1", "DD-PBE0": "+1", "HISS": "+1", "HSE06, relaxed": "+1"}, "those_methods_agree_on_it": true, "formation_energy_of_this_site's_bare_vacancy,_before_any_settling_elsewhere,_by_charge_eV": {"+2": {"r²SCAN": 1.63, "HSE06": 1.75, "DD-PBE0": 2.31, "HISS": 2.91, "HSE06, relaxed": 1.83}}, "energy_of_filling_it_from_½F₂,_with_electrons_at_the_conduction_edge_eV": {"from charge +2 to +1": {"r²SCAN": -3.45, "HSE06": -3.34, "DD-PBE0": -3.63, "HISS": -4.08, "HSE06, relaxed": -3.36}}, "notes": ["At charge +1, this is the form into which it settled while its hops were searched, 0.22 eV under the first search's lowest in r²SCAN. ", "At charge −1, in r²SCAN and HSE06, the highest filled level lies over the conduction edge or within 0.3 eV of it, so in a larger cell the band may take its electrons.", "At charge −1, the film doesn't go back once the defect is undone, but in r²SCAN stays 0.64 eV over where it began.", "In r²SCAN, HSE06, DD-PBE0, HISS and relaxed HSE06 it's a shallow donor here, unless the ion can leave its site behind, and this form at −1 is at most metastable."], "note_on_the_runs": "A run of rough relaxations has up to four, with the time of all and the steps of the longest.", "run_times": ["rough r²SCAN relaxations of a search, in our DFT code, 30 runs (180 atoms): 142 to 3,483 s each on 4 vCPUs (AMD EPYC, Intel Xeon).", "relaxations with a learned potential, and not DFT (180 atoms): 8 s on one shared H100.", "r²SCAN relaxation and single point, in our DFT code, 4 runs (180 atoms): 228 to 344 s each on 8 vCPUs (AMD EPYC, Intel Xeon).", "single points in HSE06, DD-PBE0, HISS, with the search for lower states, in our DFT code, 3 runs (180 atoms): 39 to 49 s each on one H100.", "HSE06 relaxation and single point, in our DFT code, 3 runs (180 atoms): 22 to 28 s each on one H100.", "r²SCAN force constants by finite differences, in our DFT code, 4 runs (180 atoms): 299 to 747 s each on 8 vCPUs (AMD EPYC, AMD EPYC 9755, Intel Xeon).", "the molecule F₂ in each method, with its modes, in our DFT code (2 atoms): 136 s on 8 vCPUs (AMD EPYC).", "the molecule O₂ in each method, in our DFT code (2 atoms): 53 s on one H200.", "rough r²SCAN relaxations of a search, in our DFT code (180 atoms): 66 s on 8 vCPUs (AMD EPYC).", "r²SCAN relaxation and single point, in our DFT code (180 atoms): 14 s on one H200.", "single points in HSE06, DD-PBE0, HISS, with the search for lower states, in our DFT code (180 atoms): 48 s on one H200.", "HSE06 relaxation and single point, in our DFT code (180 atoms): 25 s on one H200.", "single points in r²SCAN, HSE06, DD-PBE0, HISS, with the search for lower states, in our DFT code (180 atoms): 130 s on one H200.", "single points in HSE06, with the search for lower states, in our DFT code (180 atoms): 45 s on one H200."]}